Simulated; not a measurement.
{"formula": "KTaO3", "space_group": "Pm-3m", "property": "sound speeds, the Debye temperature, and rough estimates of the thermal conductivity", "method": {"name": "Christoffel's equation for sound, starting from the crystal as relaxed in r²SCAN", "program": "VASP 6.6.1", "run_in": "r²SCAN", "by_quantity": ["Debye temperature, longitudinal speed of sound, transverse speed of sound: r²SCAN, from the elastic constants"], "in_general": "The elastic constants, from strained cells in the ground state's own method, give the speeds and the Debye temperature. Cahill's model gives the conductivity of a glass, and Slack's formula a rough one for the crystal, with no scattering calculated and the anharmonicity guessed from Poisson's ratio. In our test on 51 measured crystals, with r²SCAN's elastic constants, Slack's was typically off by a factor of 2.6, either way. The ground state's own program gives the stresses. Our own scripts fit the elastic constants to them, and apply the published formulas."}, "structure": {"cell": {"a": 3.99}, "sites": [["K", "1a", 0, 0, 0], ["Ta", "1b", 0.5, 0.5, 0.5], ["O", "3c", 0, 0.5, 0.5]], "relaxed_in": "r²SCAN", "starting_structure": "a measured one from the Crystallography Open Database"}, "values": {"longitudinal_sound_speed_of_a_polycrystal_in_km/s": 7.49, "shear_sound_speed_of_a_polycrystal_in_km/s": 4.41, "Debye_mean_of_the_sound_speeds_in_km/s": 4.84, "highest_sound_speed_in_any_direction_in_km/s": 8.17, "lowest_sound_speed_in_any_direction_in_km/s": 3.92, "acoustic_impedance_of_a_polycrystal_in_MRayl": 52.5, "Debye_temperature_from_the_elastic_constants_in_K": 618, "least_lattice_thermal_conductivity_at_300_K_by_Cahill's_model_in_W/(m_K)": 1.31, "lattice_thermal_conductivity_at_300_K_by_Slack's_formula_in_W/(m_K)": 53.1}, "notes_on_the_results": {"notes": ["Sound, from the elastic constants by VASP's r²SCAN: in a polycrystal 7.49 km/s lengthwise and 4.41 in shear, from a bulk modulus of 211 GPa, a shear modulus of 136 GPa and a density of 7.01 g/cm³. Its acoustic impedance is 52.5 MRayl.", "The three waves' speeds in km/s are 8.17, 3.92 and 3.92 along a. Over all directions they range from 3.92 to 8.17.", "Debye temperature: 618 K, from a mean speed of 4.84 km/s, which is over the single crystal's directions and weights the slowest waves most.", "Cahill's model gives 1.31 W/(m K) at 300 K for the conductivity that its lattice would have as a glass, which is roughly the least that it could have.", "Slack's formula gives 53 W/(m K) at 300 K, for 5 atoms in the primitive cell and a Grüneisen parameter of 1.43, which is only guessed from Poisson's ratio, 0.24. No scattering of phonons was calculated."]}, "run_times": {"this_calculation": ["The learned potential PET-OMat, finite-difference Hessian to precondition DFT's relaxation, 2 runs (5 atoms): 1 s each on 4 vCPUs (AMD EPYC).", "VASP, r²SCAN relaxation in a fixed cell for the elastic constants, 2 runs (5 atoms, 250 k-points, 1 step): 40 to 50 s each on 4 vCPUs (Intel Xeon).", "Together these used 6.1 vCPU-minutes."]}}